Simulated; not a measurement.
{"formula": "CsTcO4", "space_group": "I4_1/a", "property": "spin–orbit splittings at the band edges", "method": {"name": "r²SCAN with spin–orbit coupling", "program": "dft", "known_error": "In our tests on 11 semiconductors with no atom heavier than tellurium, r²SCAN's split-off energies were typically 5% under the measured ones (in Carrier and Wei, arXiv:cond-mat/0403409), while its gaps are usually too narrow, and its spin splittings have had only one test against measurement (Sakano et al., arXiv:1205.3005)."}, "notes": ["The bands, and so the gap, were made self-consistent with spin–orbit coupling, with no atom moved.", "The crystal has an inversion, which with time reversal keeps every level twofold, so no band's spins are split.", "Coordinates of k are in the reciprocal axes of the conventional cell.", "The remaining notes are on the crystal's structure and ground state.", "The gap in r²SCAN is typically 20 to 30% too narrow, by our tests."], "caution": "The crystal's structure or ground state is in some doubt; see the notes after the results.", "structure": {"origin_choice": 2, "cell": {"a": 5.989, "c": 14.245}, "sites": [["Cs", "4a", 0, 0.25, 0.125], ["Tc", "4b", 0, 0.25, 0.625], ["O", "16f", 0.0787, 0.029, 0.694]], "relaxed_in": "r²SCAN", "starting_structure": "a calculated one from the Open Quantum Materials Database"}, "values": {"r²SCAN_gap_without_the_coupling_eV": 4.02, "r²SCAN_gap_with_the_coupling_eV": 4.02, "valence_top_at": "near k = (0.21, 0.08, 0)", "conduction_bottom_at": "Γ", "valence_spin_splitting_meV": 0, "valence_spin_splitting_coefficient_α_eV_Å": 0, "conduction_spin_splitting_meV": 0, "conduction_spin_splitting_coefficient_α_eV_Å": 0}, "ground_state": {"method": "r²SCAN", "program": "dft", "energy_above_hull_meV_per_atom": 5, "magnetic_order": "none"}, "notes_on_the_results": {"notes": ["Without the coupling, neither edge is a threefold level that lies clear of the other bands, so no split-off energy is given.", "The remaining notes are on the crystal's structure and ground state.", "The crystal lies 5 meV per atom above another structure of this formula, one from the Materials Project in space group Pnma."]}, "run_times": {"this_property": ["r²SCAN+SOC single point with band energies (12 atoms, 32 k-points, with a search for the band edges over many further k-points): 7 s on 16 vCPUs (AMD EPYC)."]}}